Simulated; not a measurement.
{"formula": "SrYBO4", "space_group": "P2_1/m", "property": "relaxed structure and formation energy", "method": {"name": "r²SCAN", "program": "dft", "known_error": "On oxides and halides in our tests, it missed measured formation enthalpies by 0.07 eV per atom and volumes by 1% on average. Its competing phases and elements may have used any of our builds. Put on one zero, their energies agreed within 0.13 meV per atom in nine of ten, but about one magnetic run in fifty ended in another state."}, "notes": ["A learned potential took the relaxation's first steps, and DFT finished it. No distortion of lower symmetry was looked for, except any that an order of spins or orbitals brings, so the crystal may be unstable against one.", "The hull is built from a list of measured and predicted phases of these elements, in the same method. Most of those were relaxed by a learned potential and then loosely by DFT, which in a few left the potential's cell as it was.", "In our tests the cohesive energies of 22 transition metals missed by 0.4 eV per atom on average, and a compound carries its elements' errors in proportion.", "A label such as O1 counts that element's sites, in the structure's order.", "The gap in r²SCAN is typically 20 to 30% too narrow, by our tests."], "values": {"formation_energy_eV_per_atom": -3.288, "energy_above_hull_meV_per_atom": 62, "cohesive_energy_eV_per_atom": 6.64, "band_gap_eV": 5.06, "gap_is_direct": false, "least_direct_gap_eV": 5.17, "density_g_per_cm3": 4.96, "volume_Å3_per_atom": 12.02, "magnetic_order": "none", "dimensions_of_bonding": 3, "is_polar": false, "nearest_neighbours_Å": {"B–O": 1.48, "Y–O": 2.25, "Sr–O": 2.57}, "neighbours": {"Sr": "8 O at 2.57 to 2.71 Å [1 more O at 3.40 Å]", "Y": "9 O (6 at 2.25 to 2.39 and 3 at 2.72 to 2.84 Å)", "B": "4 O (3 at 1.48 and 1 at 1.52 Å)", "O1": "1 B at 1.52 Å, 4 Y (1 at 2.27, 2 at 2.72 and 1 at 2.84 Å) and 1 Sr at 2.64 Å", "O2": "1 B at 1.48 Å, 1 Y at 2.25 Å and 3 Sr (1 at 2.58 and 2 at 2.71 Å)", "O3": "1 B at 1.48 Å, 2 Y at 2.30 and 2.39 Å and 2 Sr at 2.57 and 2.65 Å"}, "shortest_distances_of_other_pairs_Å": {"Y–B": 2.69, "Sr–B": 3.02, "Sr–Y": 3.29, "Y–Y": 3.33, "Sr–Sr": 3.63}, "lowest_mixture_of_other_formulas": [{"formula": "Sr3(BO3)2", "space_group": "R-3c", "share_of_atoms": 0.524, "formation_energy_eV_per_atom": -3.097, "structure_is_from": "the Materials Project"}, {"formula": "Y2O3", "space_group": "Ia-3", "share_of_atoms": 0.238, "formation_energy_eV_per_atom": -3.871, "structure_is_from": "the Materials Project"}, {"formula": "YBO3", "space_group": "Cmcm", "share_of_atoms": 0.238, "formation_energy_eV_per_atom": -3.377, "structure_is_from": "the Materials Project"}], "energy_above_that_mixture_meV_per_atom": 60}, "structure": {"cell": {"a": 5.016, "b": 5.213, "c": 6.773, "beta": 108.11}, "sites": [["Sr", "2e", 0.2023, 0.25, 0.4256], ["Y", "2e", 0.2826, 0.25, 0.961], ["B", "2e", 0.714, 0.25, 0.8051], ["O", "2e", 0.8728, 0.25, 0.0358], ["O", "2e", 0.9048, 0.25, 0.6759], ["O", "4f", 0.4723, 0.5226, 0.2348]], "relaxed_in": "r²SCAN", "before_relaxation": {"source": "a calculated one from the Alexandria database", "space_group": "P2_1/m", "cell": {"a": 5.087, "b": 5.274, "c": 6.812, "beta": 107.77}, "sites": [["Sr", "2e", 0.2047, 0.25, 0.4264], ["Y", "2e", 0.2825, 0.25, 0.9602], ["B", "2e", 0.7179, 0.25, 0.8067], ["O", "2e", 0.8753, 0.25, 0.0364], ["O", "2e", 0.9073, 0.25, 0.6757], ["O", "4f", 0.468, 0.5236, 0.2335]]}}, "notes_on_the_results": {"notes": ["Through its 8 O, Sr shares faces with 2 Y, edges with 4 Sr, 2 Y and 3 B, and corners with 2 Sr, 5 Y and 2 B. Through its 9 O, Y shares faces with 2 Sr, 2 Y and 1 B, edges with 2 Sr, 2 Y and 3 B, and corners with 5 Sr and 4 Y. Through its 4 O, B shares a face with 1 Y, edges with 3 Sr and 3 Y, and corners with 2 Sr.", "The formation energy is relative to fcc Sr (ferromagnetic in r²SCAN, unlike the real metal; the moments lower that metal by about 8 meV per Sr atom), hcp Y (ferromagnetic in r²SCAN, unlike the real metal; the moments lower that metal by about 40 meV per Y atom), α-rhombohedral B and O₂ molecules.", "The crystal lies 62 meV per atom above another structure of this formula, one built by analogy with a form of CaYBO₄, in space group Pnma. That structure has a formation energy of −3.350 eV per atom and 13.7 Å³ per atom, and is listed with 28 atoms in its primitive cell. On its own mesh of k-points, that structure's gap is 4.8 eV in r²SCAN.", "No moments survive from a start with parallel spins.", "The band gap is indirect, from Γ to a point near k = (0.42, 0, 0). The least direct gap lies at a point near k = (0.29, 0, −0.01). Here k is in the reciprocal axes of the conventional cell."]}, "run_times": {"relaxation_and_ground_state": ["The learned potential PET-MAD, first guess at the structure, which DFT may not use (14 atoms): 16 s on 4 vCPUs (AMD EPYC).", "r²SCAN single point, 2 runs (14 atoms): 13 s (60 k-points, spin-polarised) and 16 s (240 k-points) on 4 vCPUs (AMD EPYC).", "r²SCAN relaxation (14 atoms, 60 k-points, 7 steps): 8 s on 16 vCPUs (AMD EPYC).", "r²SCAN single point with band energies (14 atoms, 60 k-points, bands at 128 k-points): 8 s on 16 vCPUs (AMD EPYC).", "r²SCAN single point with band energies, 3 runs (14 atoms, 60 k-points): from 10 s (bands at 10 k-points) to 14 s (bands at 35 k-points) on 4 vCPUs (AMD EPYC), summing to 35 s.", "Together these used 9.6 vCPU-minutes."]}}